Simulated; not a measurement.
{"material": "amorphous Ge₀.₉Zr₀.₁O₂ on 4H-SiC", "family": "amorphous insulators on GaN and silicon carbide", "design": {"channel": "4H-SiC", "host": "Ge", "guest": "Zr", "share": 0.1, "nitrogen": 0}, "what": "one periodic stack of amorphous Ge₀.₉Zr₀.₁O₂ and 4H-SiC(0001), with two interfaces", "formula": "Zr3C120Ge32H24O82Si120", "method": "Quenched from the melt with the learned potential PET-MAD, and partly relaxed in r²SCAN with the channel's inner planes held. The barriers use this stack's line-up, HSE06 edges for the channel, and dielectric-dependent PBE0 edges for the vibrating glass. The channel is two mirrored halves, whose backs are capped with hydrogen and face each other across a gap.", "check_against_measurements": {"summary": "Barriers for holes were compared with 18 photoemission values from three groups, mostly of simple oxides on GaN. A change of insulator within one group's values was 0.63 eV off, against 1.03 eV for predicting no change, but among the metal oxides alone it was hardly better than predicting no change. Barriers for electrons failed the same check (1.6 eV off, no better than no change), and oxynitrides, the interface's own dipole and the other properties are unchecked.", "properties": {"barrier for holes": {"bar": "missed, with an error in a change of 0.63 eV, where 0.5 was allowed and predicting no change gives 1.03", "least_change_taken_as_resolved": "0.65 eV"}}, "failed": {"barrier for electrons": "an error in a change of 1.63 eV, against a bar of 0.50 and 1.60 for predicting no change"}}, "known_limit": "Against 12 measured cases on GaN and SiC, ten of this method's conduction edges were within about 0.8 eV, as often high as low. MgO's was about 3 eV too low, and that of an oxide of Al and Ti 1.5 eV too high. So a change in the barrier for electrons between insulators was no better than predicting none.", "caveats": ["By our own rule, a cell is partly crystallised if its cations' strongest Bragg peak is over half a perfect crystal's. Glassy ones have 0.15 to 0.4 of it, and some lie between.", "The hybrid's gaps of these glasses can miss those of real films by about 2 eV either way. Silica's is 9.9 eV against a measured 8.9 (Afanas'ev and Stesmans, 2000), and MgO's barriers on GaN are 2.3 eV for holes and 0.1 for electrons, against a measured 1.2 and 2.8 (Supardan and colleagues, 2019)."], "quench_ps": 13.8, "partly_crystallised": false, "strongest_bragg_peak_of_the_cations": 0.283, "barriers_ev": {"electrons": 0.378, "holes": 3.01}, "r2scan_gap_at_one_k_point_ev": 2.438, "largest_force_left_ev_angstrom": 0.124, "structure_from_learned_potential": {"lattice_angstrom": [[9.228, 5.328, 0.0], [-9.228, 5.328, 0.0], [0.0, 0.0, 47.347]], "sites_fractional": [["Si", 0.9958, 0.4952, 0.5785], ["Si", 0.1553, 0.8253, 0.5801], ["Si", 0.9982, 0.0013, 0.5782], ["Si", 0.1623, 0.3319, 0.5765], ["Si", 0.3254, 0.6666, 0.5794], ["Si", 0.3257, 0.1662, 0.5798], ["Si", 0.4973, 0.5019, 0.5798], ["Si", 0.6602, 0.829, 0.5801], ["Si", 0.5022, 0.0023, 0.5791], ["Si", 0.6646, 0.3352, 0.5774], ["Si", 0.8326, 0.6702, 0.5785], ["Si", 0.8302, 0.1682, 0.577], ["C", 0.1606, 0.6641, 0.5653], ["C", 0.3287, 0.9973, 0.5681], ["C", 0.1635, 0.1664, 0.5644], ["C", 0.3305, 0.5011, 0.566], ["C", 0.4959, 0.8322, 0.5662], ["C", 0.4948, 0.3332, 0.5664], ["C", 0.6639, 0.6659, 0.5657], ["C", 0.828, 0.9976, 0.5665], ["C", 0.6643, 0.1681, 0.5642], ["C", 0.8323, 0.5022, 0.5656], ["C", 0.9975, 0.8351, 0.565], ["C", 0.9972, 0.332, 0.564], ["Si", 0.1657, 0.6664, 0.5258], ["Si", 0.3322, 0.9993, 0.5267], ["Si", 0.1663, 0.1664, 0.5251], ["Si", 0.3332, 0.5006, 0.5258], ["Si", 0.4993, 0.8331, 0.5261], ["Si", 0.4987, 0.3333, 0.5261], ["Si", 0.6661, 0.6665, 0.5259], ["Si", 0.832, 0.999, 0.526], ["Si", 0.6661, 0.1667, 0.5251], ["Si", 0.8335, 0.5007, 0.5257], ["Si", 0.9998, 0.8336, 0.5256], ["Si", 0.9996, 0.3333, 0.5249], ["C", 0.1667, 0.5, 0.5124], ["C", 0.3333, 0.8333, 0.5124], ["C", 0.1667, 1.0, 0.5124], ["C", 0.3333, 0.3333, 0.5124], ["C", 0.5, 0.6667, 0.5124], ["C", 0.5, 0.1667, 0.5124], ["C", 0.6667, 0.5, 0.5124], ["C", 0.8333, 0.8333, 0.5124], ["C", 0.6667, 1.0, 0.5124], ["C", 0.8333, 0.3333, 0.5124], ["C", 0.0, 0.6667, 0.5124], ["C", 0.0, 0.1667, 0.5124], ["Si", 0.1667, 0.5, 0.4724], ["Si", 0.3333, 0.8333, 0.4724], ["Si", 0.1667, 1.0, 0.4724], ["Si", 0.3333, 0.3333, 0.4724], ["Si", 0.5, 0.6667, 0.4724], ["Si", 0.5, 0.1667, 0.4724], ["Si", 0.6667, 0.5, 0.4724], ["Si", 0.8333, 0.8333, 0.4724], ["Si", 0.6667, 1.0, 0.4724], ["Si", 0.8333, 0.3333, 0.4724], ["Si", 0.0, 0.6667, 0.4724], ["Si", 0.0, 0.1667, 0.4724], ["C", 0.1667, 0.6667, 0.4591], ["C", 0.3333, 0.0, 0.4591], ["C", 0.1667, 0.1667, 0.4591], ["C", 0.3333, 0.5, 0.4591], ["C", 0.5, 0.8333, 0.4591], ["C", 0.5, 0.3333, 0.4591], ["C", 0.6667, 0.6667, 0.4591], ["C", 0.8333, 0.0, 0.4591], ["C", 0.6667, 0.1667, 0.4591], ["C", 0.8333, 0.5, 0.4591], ["C", 0.0, 0.8333, 0.4591], ["C", 0.0, 0.3333, 0.4591], ["Si", 0.1667, 0.6667, 0.4192], ["Si", 0.3333, 0.0, 0.4192], ["Si", 0.1667, 0.1667, 0.4192], ["Si", 0.3333, 0.5, 0.4192], ["Si", 0.5, 0.8333, 0.4192], ["Si", 0.5, 0.3333, 0.4192], ["Si", 0.6667, 0.6667, 0.4192], ["Si", 0.8333, 0.0, 0.4192], ["Si", 0.6667, 0.1667, 0.4192], ["Si", 0.8333, 0.5, 0.4192], ["Si", 0.0, 0.8333, 0.4192], ["Si", 0.0, 0.3333, 0.4192], ["C", 1.0, 0.5, 0.4061], ["C", 0.1667, 0.8333, 0.4061], ["C", 0.0, 0.0, 0.4061], ["C", 0.1667, 0.3333, 0.4061], ["C", 0.3333, 0.6667, 0.4061], ["C", 0.3333, 0.1667, 0.4061], ["C", 0.5, 0.5, 0.4061], ["C", 0.6667, 0.8333, 0.4061], ["C", 0.5, 1.0, 0.4061], ["C", 0.6667, 0.3333, 0.4061], ["C", 0.8333, 0.6667, 0.4061], ["C", 0.8333, 0.1667, 0.4061], ["Si", 1.0, 0.5, 0.3661], ["Si", 0.1667, 0.8333, 0.3661], ["Si", 0.0, 0.0, 0.3661], ["Si", 0.1667, 0.3333, 0.3661], ["Si", 0.3333, 0.6667, 0.3661], ["Si", 0.3333, 0.1667, 0.3661], ["Si", 0.5, 0.5, 0.3661], ["Si", 0.6667, 0.8333, 0.3661], ["Si", 0.5, 1.0, 0.3661], ["Si", 0.6667, 0.3333, 0.3661], ["Si", 0.8333, 0.6667, 0.3661], ["Si", 0.8333, 0.1667, 0.3661], ["C", 0.1667, 0.6667, 0.3528], ["C", 0.3333, 0.0, 0.3528], ["C", 0.1667, 0.1667, 0.3528], ["C", 0.3333, 0.5, 0.3528], ["C", 0.5, 0.8333, 0.3528], ["C", 0.5, 0.3333, 0.3528], ["C", 0.6667, 0.6667, 0.3528], ["C", 0.8333, 0.0, 0.3528], ["C", 0.6667, 0.1667, 0.3528], ["C", 0.8333, 0.5, 0.3528], ["C", 0.0, 0.8333, 0.3528], ["C", 0.0, 0.3333, 0.3528], ["H", 0.1667, 0.6667, 0.3302], ["H", 0.3333, 0.0, 0.3302], ["H", 0.1667, 0.1667, 0.3302], ["H", 0.3333, 0.5, 0.3302], ["H", 0.5, 0.8333, 0.3302], ["H", 0.5, 0.3333, 0.3302], ["H", 0.6667, 0.6667, 0.3302], ["H", 0.8333, 0.0, 0.3302], ["H", 0.6667, 0.1667, 0.3302], ["H", 0.8333, 0.5, 0.3302], ["H", 0.0, 0.8333, 0.3302], ["H", 0.0, 0.3333, 0.3302], ["Si", 0.0017, 0.5026, 0.0014], ["Si", 0.1659, 0.834, 0.9991], ["Si", 0.0075, 0.0081, 0.9989], ["Si", 0.1706, 0.3362, 0.0004], ["Si", 0.3318, 0.669, 0.9992], ["Si", 0.3365, 0.1722, 0.9996], ["Si", 0.5046, 0.5089, 0.9995], ["Si", 0.6748, 0.8385, 0.0003], ["Si", 0.5087, 0.0099, 0.9977], ["Si", 0.6704, 0.3401, 0.0015], ["Si", 0.8361, 0.6706, 0.0024], ["Si", 0.8368, 0.1723, 0.0001], ["C", 0.1683, 0.6705, 0.0137], ["C", 0.3366, 0.0023, 0.011], ["C", 0.1708, 0.1706, 0.014], ["C", 0.3361, 0.5048, 0.0129], ["C", 0.5033, 0.8382, 0.0111], ["C", 0.5022, 0.3395, 0.0128], ["C", 0.6694, 0.6707, 0.0142], ["C", 0.8393, 0.0063, 0.0127], ["C", 0.6699, 0.1714, 0.0139], ["C", 0.8362, 0.5038, 0.0149], ["C", 0.0037, 0.8398, 0.0133], ["C", 0.0037, 0.3367, 0.0132], ["Si", 0.1671, 0.6675, 0.0533], ["Si", 0.3339, 0.0001, 0.0522], ["Si", 0.1672, 0.167, 0.0533], ["Si", 0.3338, 0.5008, 0.0529], ["Si", 0.5004, 0.8345, 0.0523], ["Si", 0.5, 0.3345, 0.053], ["Si", 0.6667, 0.667, 0.0536], ["Si", 0.8347, 0.0012, 0.0529], ["Si", 0.6669, 0.1669, 0.0533], ["Si", 0.8337, 0.5004, 0.0539], ["Si", 0.0011, 0.835, 0.0531], ["Si", 0.0005, 0.3337, 0.0532], ["C", 0.1667, 0.5, 0.0664], ["C", 0.3333, 0.8333, 0.0664], ["C", 0.1667, 1.0, 0.0664], ["C", 0.3333, 0.3333, 0.0664], ["C", 0.5, 0.6667, 0.0664], ["C", 0.5, 0.1667, 0.0664], ["C", 0.6667, 0.5, 0.0664], ["C", 0.8333, 0.8333, 0.0664], ["C", 0.6667, 1.0, 0.0664], ["C", 0.8333, 0.3333, 0.0664], ["C", 0.0, 0.6667, 0.0664], ["C", 0.0, 0.1667, 0.0664], ["Si", 0.1667, 0.5, 0.1064], ["Si", 0.3333, 0.8333, 0.1064], ["Si", 0.1667, 1.0, 0.1064], ["Si", 0.3333, 0.3333, 0.1064], ["Si", 0.5, 0.6667, 0.1064], ["Si", 0.5, 0.1667, 0.1064], ["Si", 0.6667, 0.5, 0.1064], ["Si", 0.8333, 0.8333, 0.1064], ["Si", 0.6667, 1.0, 0.1064], ["Si", 0.8333, 0.3333, 0.1064], ["Si", 0.0, 0.6667, 0.1064], ["Si", 0.0, 0.1667, 0.1064], ["C", 0.1667, 0.6667, 0.1197], ["C", 0.3333, 0.0, 0.1197], ["C", 0.1667, 0.1667, 0.1197], ["C", 0.3333, 0.5, 0.1197], ["C", 0.5, 0.8333, 0.1197], ["C", 0.5, 0.3333, 0.1197], ["C", 0.6667, 0.6667, 0.1197], ["C", 0.8333, 0.0, 0.1197], ["C", 0.6667, 0.1667, 0.1197], ["C", 0.8333, 0.5, 0.1197], ["C", 0.0, 0.8333, 0.1197], ["C", 0.0, 0.3333, 0.1197], ["Si", 0.1667, 0.6667, 0.1595], ["Si", 0.3333, 0.0, 0.1595], ["Si", 0.1667, 0.1667, 0.1595], ["Si", 0.3333, 0.5, 0.1595], ["Si", 0.5, 0.8333, 0.1595], ["Si", 0.5, 0.3333, 0.1595], ["Si", 0.6667, 0.6667, 0.1595], ["Si", 0.8333, 0.0, 0.1595], ["Si", 0.6667, 0.1667, 0.1595], ["Si", 0.8333, 0.5, 0.1595], ["Si", 0.0, 0.8333, 0.1595], ["Si", 0.0, 0.3333, 0.1595], ["C", 1.0, 0.5, 0.1727], ["C", 0.1667, 0.8333, 0.1727], ["C", 0.0, 0.0, 0.1727], ["C", 0.1667, 0.3333, 0.1727], ["C", 0.3333, 0.6667, 0.1727], ["C", 0.3333, 0.1667, 0.1727], ["C", 0.5, 0.5, 0.1727], ["C", 0.6667, 0.8333, 0.1727], ["C", 0.5, 1.0, 0.1727], ["C", 0.6667, 0.3333, 0.1727], ["C", 0.8333, 0.6667, 0.1727], ["C", 0.8333, 0.1667, 0.1727], ["Si", 1.0, 0.5, 0.2127], ["Si", 0.1667, 0.8333, 0.2127], ["Si", 0.0, 0.0, 0.2127], ["Si", 0.1667, 0.3333, 0.2127], ["Si", 0.3333, 0.6667, 0.2127], ["Si", 0.3333, 0.1667, 0.2127], ["Si", 0.5, 0.5, 0.2127], ["Si", 0.6667, 0.8333, 0.2127], ["Si", 0.5, 1.0, 0.2127], ["Si", 0.6667, 0.3333, 0.2127], ["Si", 0.8333, 0.6667, 0.2127], ["Si", 0.8333, 0.1667, 0.2127], ["C", 0.1667, 0.6667, 0.226], ["C", 0.3333, 0.0, 0.226], ["C", 0.1667, 0.1667, 0.226], ["C", 0.3333, 0.5, 0.226], ["C", 0.5, 0.8333, 0.226], ["C", 0.5, 0.3333, 0.226], ["C", 0.6667, 0.6667, 0.226], ["C", 0.8333, 0.0, 0.226], ["C", 0.6667, 0.1667, 0.226], ["C", 0.8333, 0.5, 0.226], ["C", 0.0, 0.8333, 0.226], ["C", 0.0, 0.3333, 0.226], ["H", 0.1667, 0.6667, 0.2486], ["H", 0.3333, 0.0, 0.2486], ["H", 0.1667, 0.1667, 0.2486], ["H", 0.3333, 0.5, 0.2486], ["H", 0.5, 0.8333, 0.2486], ["H", 0.5, 0.3333, 0.2486], ["H", 0.6667, 0.6667, 0.2486], ["H", 0.8333, 0.0, 0.2486], ["H", 0.6667, 0.1667, 0.2486], ["H", 0.8333, 0.5, 0.2486], ["H", 0.0, 0.8333, 0.2486], ["H", 0.0, 0.3333, 0.2486], ["Ge", 0.2736, 0.6461, 0.6501], ["O", 0.3219, 0.0646, 0.6955], ["O", 0.5446, 0.8723, 0.855], ["O", 0.8467, 0.0181, 0.8377], ["Ge", 0.6181, 0.6885, 0.9439], ["O", 0.1289, 0.4692, 0.6582], ["O", 0.1931, 0.5965, 0.7161], ["Ge", 0.1826, 0.184, 0.9493], ["Ge", 0.2912, 0.5317, 0.7343], ["O", 0.2611, 0.9432, 0.7856], ["O", 0.1819, 0.3774, 0.8659], ["O", 0.5527, 0.0487, 0.8014], ["O", 0.1435, 0.3161, 0.6117], ["O", 0.7483, 0.6389, 0.715], ["O", 0.9474, 0.6095, 0.9174], ["O", 0.2122, 0.1979, 0.9132], ["Ge", 0.9922, 0.3334, 0.6342], ["O", 0.3094, 0.9346, 0.8447], ["O", 0.471, 0.5034, 0.8901], ["O", 0.535, 0.0403, 0.9628], ["O", 0.831, 0.1808, 0.9654], ["O", 0.5332, 0.0203, 0.6132], ["O", 0.3032, 0.1722, 0.6141], ["O", 0.7738, 0.4252, 0.7019], ["O", 0.9329, 0.5402, 0.7553], ["O", 0.7291, 0.7461, 0.8651], ["Ge", 0.295, 0.3455, 0.8888], ["O", 0.995, 0.508, 0.9669], ["Ge", 0.6165, 0.0809, 0.7414], ["O", 0.8056, 0.2703, 0.6554], ["O", 0.5292, 0.4025, 0.6801], ["O", 0.0748, 0.9092, 0.6592], ["O", 0.1725, 0.3273, 0.9659], ["Ge", 0.9761, 0.7479, 0.6384], ["Ge", 0.5881, 0.2232, 0.7919], ["O", 0.2522, 0.7853, 0.6644], ["Ge", 0.4139, 0.219, 0.673], ["O", 0.7381, 0.2677, 0.916], ["Ge", 0.3248, 0.6408, 0.9291], ["O", 0.6109, 0.4927, 0.83], ["O", 0.1285, 0.0566, 0.8269], ["Ge", 0.992, 0.0923, 0.8136], ["O", 0.8299, 0.187, 0.6116], ["Ge", 0.6343, 0.6602, 0.7386], ["O", 0.4637, 0.9082, 0.7484], ["O", 0.248, 0.6266, 0.8503], ["O", 0.2344, 0.6884, 0.904], ["Ge", 0.8647, 0.0122, 0.7508], ["O", 0.3551, 0.2585, 0.8627], ["O", 0.6756, 0.3414, 0.9669], ["Ge", 0.8996, 0.5353, 0.7916], ["Ge", 0.6497, 0.1854, 0.6307], ["Ge", 0.8414, 0.4423, 0.9], ["O", 0.9621, 0.0125, 0.7801], ["Ge", 0.4038, 0.9042, 0.7828], ["O", 0.3499, 0.4395, 0.8144], ["Ge", 0.6919, 0.2027, 0.9503], ["O", 0.6985, 0.8385, 0.9663], ["O", 0.9933, 0.475, 0.6128], ["O", 0.2384, 0.5187, 0.769], ["O", 0.9687, 0.0684, 0.7199], ["O", 0.7005, 0.6766, 0.6603], ["Ge", 0.6747, 0.621, 0.8023], ["O", 0.8356, 0.6828, 0.613], ["Ge", 0.4281, 0.3597, 0.8324], ["Ge", 0.1456, 0.1625, 0.632], ["O", 0.4725, 0.6334, 0.7247], ["O", 0.8403, 0.6659, 0.9679], ["Ge", 0.6894, 0.851, 0.8426], ["O", 0.5096, 0.7328, 0.9231], ["O", 0.3143, 0.6684, 0.6134], ["O", 0.9711, 0.4346, 0.8791], ["O", 0.6492, 0.8155, 0.6146], ["O", 0.5997, 0.5506, 0.7689], ["Ge", 0.7165, 0.5476, 0.6821], ["O", 0.2322, 0.4609, 0.9149], ["O", 0.7281, 0.6687, 0.9199], ["O", 0.5263, 0.1631, 0.6576], ["O", 0.042, 0.271, 0.8094], ["O", 0.6436, 0.1054, 0.7049], ["O", 0.858, 0.6718, 0.7999], ["O", 0.6464, 0.7654, 0.8094], ["O", 0.6674, 0.3338, 0.6118], ["Zr", 0.0817, 0.2375, 0.6963], ["O", 0.0908, 0.7909, 0.7122], ["Ge", 0.3699, 0.8075, 0.8416], ["O", 0.2474, 0.2219, 0.6647], ["Ge", 0.5673, 0.6634, 0.6377], ["O", 0.4369, 0.6594, 0.6609], ["O", 0.0066, 0.1879, 0.6534], ["Ge", 0.6585, 0.5926, 0.8866], ["O", 0.5137, 0.5311, 0.9649], ["O", 0.1424, 0.8118, 0.9642], ["O", 0.9543, 0.3281, 0.7052], ["O", 0.747, 0.3671, 0.8026], ["O", 0.9033, 0.6112, 0.6656], ["Ge", 0.1931, 0.8895, 0.6838], ["Ge", 0.2658, 0.0238, 0.8185], ["O", 0.1229, 0.7927, 0.6139], ["Zr", 0.001, 0.5789, 0.717], ["O", 0.5726, 0.21, 0.7549], ["Ge", 0.9845, 0.6549, 0.9521], ["O", 0.0433, 0.554, 0.8103], ["O", 0.7824, 0.1197, 0.7563], ["O", 0.4282, 0.2108, 0.8109], ["O", 0.4966, 0.5119, 0.6144], ["O", 0.7165, 0.8415, 0.7476], ["O", 0.7211, 0.4713, 0.8799], ["O", 0.3108, 0.6622, 0.9651], ["O", 0.364, 0.7583, 0.8049], ["Ge", 0.1607, 0.5198, 0.8827], ["O", 0.3303, 0.179, 0.9651], ["Ge", 0.7805, 0.2713, 0.6924], ["Zr", 0.1859, 0.4803, 0.8091], ["O", 0.0098, 0.01, 0.6128], ["O", 0.2417, 0.3609, 0.72], ["O", 0.0295, 0.0278, 0.9641]]}, "structure_after_r2scan": {"lattice_angstrom": [[9.228, 5.328, 0.0], [-9.228, 5.328, 0.0], [0.0, 0.0, 47.347]], "sites_fractional": [["Si", 0.9958, 0.4931, 0.5784], ["Si", 0.1558, 0.8227, 0.5802], ["Si", 0.9992, 0.9993, 0.5785], ["Si", 0.1633, 0.3313, 0.5763], ["Si", 0.3262, 0.6646, 0.579], ["Si", 0.3278, 0.1655, 0.5795], ["Si", 0.4978, 0.4994, 0.5794], ["Si", 0.6604, 0.8264, 0.5803], ["Si", 0.5021, 0.9995, 0.5789], ["Si", 0.6643, 0.3328, 0.5777], ["Si", 0.8323, 0.6679, 0.5784], ["Si", 0.8303, 0.1657, 0.5769], ["C", 0.1611, 0.6622, 0.5654], ["C", 0.3289, 0.9955, 0.5682], ["C", 0.1641, 0.1653, 0.5645], ["C", 0.3312, 0.4995, 0.5659], ["C", 0.4965, 0.8302, 0.5662], ["C", 0.4961, 0.3317, 0.5661], ["C", 0.6642, 0.6643, 0.5657], ["C", 0.8286, 0.9956, 0.5668], ["C", 0.6645, 0.1662, 0.5643], ["C", 0.8319, 0.5, 0.5658], ["C", 0.998, 0.8333, 0.5652], ["C", 0.9975, 0.3301, 0.564], ["Si", 0.1656, 0.666, 0.5257], ["Si", 0.3322, 0.9988, 0.5266], ["Si", 0.1663, 0.1662, 0.5252], ["Si", 0.3333, 0.5002, 0.5257], ["Si", 0.4995, 0.8327, 0.5261], ["Si", 0.4991, 0.3331, 0.5259], ["Si", 0.6662, 0.6663, 0.5258], ["Si", 0.8321, 0.9985, 0.526], ["Si", 0.6662, 0.1665, 0.5251], ["Si", 0.8333, 0.5003, 0.5257], ["Si", 0.9999, 0.8334, 0.5256], ["Si", 0.9996, 0.333, 0.5249], ["C", 0.1667, 0.5, 0.5124], ["C", 0.3333, 0.8333, 0.5124], ["C", 0.1667, 1.0, 0.5124], ["C", 0.3333, 0.3333, 0.5124], ["C", 0.5, 0.6667, 0.5124], ["C", 0.5, 0.1667, 0.5124], ["C", 0.6667, 0.5, 0.5124], ["C", 0.8333, 0.8333, 0.5124], ["C", 0.6667, 1.0, 0.5124], ["C", 0.8333, 0.3333, 0.5124], ["C", 0.0, 0.6667, 0.5124], ["C", 0.0, 0.1667, 0.5124], ["Si", 0.1667, 0.5, 0.4724], ["Si", 0.3333, 0.8333, 0.4724], ["Si", 0.1667, 1.0, 0.4724], ["Si", 0.3333, 0.3333, 0.4724], ["Si", 0.5, 0.6667, 0.4724], ["Si", 0.5, 0.1667, 0.4724], ["Si", 0.6667, 0.5, 0.4724], ["Si", 0.8333, 0.8333, 0.4724], ["Si", 0.6667, 1.0, 0.4724], ["Si", 0.8333, 0.3333, 0.4724], ["Si", 0.0, 0.6667, 0.4724], ["Si", 0.0, 0.1667, 0.4724], ["C", 0.1667, 0.6667, 0.4591], ["C", 0.3333, 0.0, 0.4591], ["C", 0.1667, 0.1667, 0.4591], ["C", 0.3333, 0.5, 0.4591], ["C", 0.5, 0.8333, 0.4591], ["C", 0.5, 0.3333, 0.4591], ["C", 0.6667, 0.6667, 0.4591], ["C", 0.8333, 0.0, 0.4591], ["C", 0.6667, 0.1667, 0.4591], ["C", 0.8333, 0.5, 0.4591], ["C", 0.0, 0.8333, 0.4591], ["C", 0.0, 0.3333, 0.4591], ["Si", 0.1667, 0.6667, 0.4192], ["Si", 0.3333, 0.0, 0.4192], ["Si", 0.1667, 0.1667, 0.4192], ["Si", 0.3333, 0.5, 0.4192], ["Si", 0.5, 0.8333, 0.4192], ["Si", 0.5, 0.3333, 0.4192], ["Si", 0.6667, 0.6667, 0.4192], ["Si", 0.8333, 0.0, 0.4192], ["Si", 0.6667, 0.1667, 0.4192], ["Si", 0.8333, 0.5, 0.4192], ["Si", 0.0, 0.8333, 0.4192], ["Si", 0.0, 0.3333, 0.4192], ["C", 1.0, 0.5, 0.4061], ["C", 0.1667, 0.8333, 0.4061], ["C", 0.0, 0.0, 0.4061], ["C", 0.1667, 0.3333, 0.4061], ["C", 0.3333, 0.6667, 0.4061], ["C", 0.3333, 0.1667, 0.4061], ["C", 0.5, 0.5, 0.4061], ["C", 0.6667, 0.8333, 0.4061], ["C", 0.5, 1.0, 0.4061], ["C", 0.6667, 0.3333, 0.4061], ["C", 0.8333, 0.6667, 0.4061], ["C", 0.8333, 0.1667, 0.4061], ["Si", 1.0, 0.5, 0.3661], ["Si", 0.1667, 0.8333, 0.3661], ["Si", 0.0, 0.0, 0.3661], ["Si", 0.1667, 0.3333, 0.3661], ["Si", 0.3333, 0.6667, 0.3661], ["Si", 0.3333, 0.1667, 0.3661], ["Si", 0.5, 0.5, 0.3661], ["Si", 0.6667, 0.8333, 0.3661], ["Si", 0.5, 1.0, 0.3661], ["Si", 0.6667, 0.3333, 0.3661], ["Si", 0.8333, 0.6667, 0.3661], ["Si", 0.8333, 0.1667, 0.3661], ["C", 0.1667, 0.6667, 0.3528], ["C", 0.3333, 0.0, 0.3528], ["C", 0.1667, 0.1667, 0.3528], ["C", 0.3333, 0.5, 0.3528], ["C", 0.5, 0.8333, 0.3528], ["C", 0.5, 0.3333, 0.3528], ["C", 0.6667, 0.6667, 0.3528], ["C", 0.8333, 0.0, 0.3528], ["C", 0.6667, 0.1667, 0.3528], ["C", 0.8333, 0.5, 0.3528], ["C", 0.0, 0.8333, 0.3528], ["C", 0.0, 0.3333, 0.3528], ["H", 0.1667, 0.6667, 0.3302], ["H", 0.3333, 0.0, 0.3302], ["H", 0.1667, 0.1667, 0.3302], ["H", 0.3333, 0.5, 0.3302], ["H", 0.5, 0.8333, 0.3302], ["H", 0.5, 0.3333, 0.3302], ["H", 0.6667, 0.6667, 0.3302], ["H", 0.8333, 0.0, 0.3302], ["H", 0.6667, 0.1667, 0.3302], ["H", 0.8333, 0.5, 0.3302], ["H", 0.0, 0.8333, 0.3302], ["H", 0.0, 0.3333, 0.3302], ["Si", 0.0011, 0.4999, 0.0015], ["Si", 0.165, 0.8313, 0.999], ["Si", 0.0063, 0.005, 0.9992], ["Si", 0.1699, 0.3336, 0.0004], ["Si", 0.3314, 0.666, 0.9992], ["Si", 0.3363, 0.1697, 1.0], ["Si", 0.5034, 0.5054, 0.9999], ["Si", 0.6738, 0.8357, 0.0001], ["Si", 0.5074, 0.0065, 0.998], ["Si", 0.6699, 0.3375, 0.0014], ["Si", 0.8356, 0.6681, 0.0023], ["Si", 0.8363, 0.1694, 0.0005], ["C", 0.1683, 0.6683, 0.0136], ["C", 0.3358, 0.9999, 0.011], ["C", 0.1702, 0.1684, 0.014], ["C", 0.3352, 0.5022, 0.0129], ["C", 0.5027, 0.8354, 0.011], ["C", 0.5021, 0.3371, 0.0129], ["C", 0.669, 0.6684, 0.0141], ["C", 0.8381, 0.0033, 0.0127], ["C", 0.6692, 0.1691, 0.014], ["C", 0.8356, 0.5016, 0.0147], ["C", 0.0029, 0.8373, 0.0133], ["C", 0.0035, 0.3345, 0.0133], ["Si", 0.167, 0.6671, 0.0532], ["Si", 0.3336, 0.9994, 0.0523], ["Si", 0.167, 0.1666, 0.0533], ["Si", 0.3335, 0.5003, 0.0529], ["Si", 0.5002, 0.8338, 0.0523], ["Si", 0.5, 0.3341, 0.053], ["Si", 0.6668, 0.6667, 0.0535], ["Si", 0.8344, 0.0005, 0.0529], ["Si", 0.6667, 0.1666, 0.0533], ["Si", 0.8335, 0.4999, 0.0538], ["Si", 0.0009, 0.8346, 0.0531], ["Si", 0.0006, 0.3334, 0.0532], ["C", 0.1667, 0.5, 0.0664], ["C", 0.3333, 0.8333, 0.0664], ["C", 0.1667, 1.0, 0.0664], ["C", 0.3333, 0.3333, 0.0664], ["C", 0.5, 0.6667, 0.0664], ["C", 0.5, 0.1667, 0.0664], ["C", 0.6667, 0.5, 0.0664], ["C", 0.8333, 0.8333, 0.0664], ["C", 0.6667, 1.0, 0.0664], ["C", 0.8333, 0.3333, 0.0664], ["C", 0.0, 0.6667, 0.0664], ["C", 0.0, 0.1667, 0.0664], ["Si", 0.1667, 0.5, 0.1064], ["Si", 0.3333, 0.8333, 0.1064], ["Si", 0.1667, 1.0, 0.1064], ["Si", 0.3333, 0.3333, 0.1064], ["Si", 0.5, 0.6667, 0.1064], ["Si", 0.5, 0.1667, 0.1064], ["Si", 0.6667, 0.5, 0.1064], ["Si", 0.8333, 0.8333, 0.1064], ["Si", 0.6667, 1.0, 0.1064], ["Si", 0.8333, 0.3333, 0.1064], ["Si", 0.0, 0.6667, 0.1064], ["Si", 0.0, 0.1667, 0.1064], ["C", 0.1667, 0.6667, 0.1197], ["C", 0.3333, 0.0, 0.1197], ["C", 0.1667, 0.1667, 0.1197], ["C", 0.3333, 0.5, 0.1197], ["C", 0.5, 0.8333, 0.1197], ["C", 0.5, 0.3333, 0.1197], ["C", 0.6667, 0.6667, 0.1197], ["C", 0.8333, 0.0, 0.1197], ["C", 0.6667, 0.1667, 0.1197], ["C", 0.8333, 0.5, 0.1197], ["C", 0.0, 0.8333, 0.1197], ["C", 0.0, 0.3333, 0.1197], ["Si", 0.1667, 0.6667, 0.1595], ["Si", 0.3333, 0.0, 0.1595], ["Si", 0.1667, 0.1667, 0.1595], ["Si", 0.3333, 0.5, 0.1595], ["Si", 0.5, 0.8333, 0.1595], ["Si", 0.5, 0.3333, 0.1595], ["Si", 0.6667, 0.6667, 0.1595], ["Si", 0.8333, 0.0, 0.1595], ["Si", 0.6667, 0.1667, 0.1595], ["Si", 0.8333, 0.5, 0.1595], ["Si", 0.0, 0.8333, 0.1595], ["Si", 0.0, 0.3333, 0.1595], ["C", 1.0, 0.5, 0.1727], ["C", 0.1667, 0.8333, 0.1727], ["C", 0.0, 0.0, 0.1727], ["C", 0.1667, 0.3333, 0.1727], ["C", 0.3333, 0.6667, 0.1727], ["C", 0.3333, 0.1667, 0.1727], ["C", 0.5, 0.5, 0.1727], ["C", 0.6667, 0.8333, 0.1727], ["C", 0.5, 1.0, 0.1727], ["C", 0.6667, 0.3333, 0.1727], ["C", 0.8333, 0.6667, 0.1727], ["C", 0.8333, 0.1667, 0.1727], ["Si", 1.0, 0.5, 0.2127], ["Si", 0.1667, 0.8333, 0.2127], ["Si", 0.0, 0.0, 0.2127], ["Si", 0.1667, 0.3333, 0.2127], ["Si", 0.3333, 0.6667, 0.2127], ["Si", 0.3333, 0.1667, 0.2127], ["Si", 0.5, 0.5, 0.2127], ["Si", 0.6667, 0.8333, 0.2127], ["Si", 0.5, 1.0, 0.2127], ["Si", 0.6667, 0.3333, 0.2127], ["Si", 0.8333, 0.6667, 0.2127], ["Si", 0.8333, 0.1667, 0.2127], ["C", 0.1667, 0.6667, 0.226], ["C", 0.3333, 0.0, 0.226], ["C", 0.1667, 0.1667, 0.226], ["C", 0.3333, 0.5, 0.226], ["C", 0.5, 0.8333, 0.226], ["C", 0.5, 0.3333, 0.226], ["C", 0.6667, 0.6667, 0.226], ["C", 0.8333, 0.0, 0.226], ["C", 0.6667, 0.1667, 0.226], ["C", 0.8333, 0.5, 0.226], ["C", 0.0, 0.8333, 0.226], ["C", 0.0, 0.3333, 0.226], ["H", 0.1667, 0.6667, 0.2486], ["H", 0.3333, 0.0, 0.2486], ["H", 0.1667, 0.1667, 0.2486], ["H", 0.3333, 0.5, 0.2486], ["H", 0.5, 0.8333, 0.2486], ["H", 0.5, 0.3333, 0.2486], ["H", 0.6667, 0.6667, 0.2486], ["H", 0.8333, 0.0, 0.2486], ["H", 0.6667, 0.1667, 0.2486], ["H", 0.8333, 0.5, 0.2486], ["H", 0.0, 0.8333, 0.2486], ["H", 0.0, 0.3333, 0.2486], ["Ge", 0.2774, 0.6411, 0.6494], ["O", 0.3189, 0.0495, 0.6955], ["O", 0.556, 0.8468, 0.8543], ["O", 0.8543, 0.9881, 0.8357], ["Ge", 0.6174, 0.6808, 0.9444], ["O", 0.1236, 0.4737, 0.6584], ["O", 0.2001, 0.5688, 0.7179], ["Ge", 0.1817, 0.1782, 0.9498], ["Ge", 0.2917, 0.4948, 0.7352], ["O", 0.2719, 0.9143, 0.7855], ["O", 0.1738, 0.351, 0.8661], ["O", 0.5618, 0.0185, 0.8017], ["O", 0.1463, 0.3178, 0.6119], ["O", 0.7552, 0.6202, 0.7145], ["O", 0.9463, 0.6002, 0.9174], ["O", 0.2136, 0.186, 0.9137], ["Ge", 0.9939, 0.3332, 0.6345], ["O", 0.3185, 0.9073, 0.8448], ["O", 0.4697, 0.4887, 0.8852], ["O", 0.5331, 0.0339, 0.9631], ["O", 0.8304, 0.1757, 0.9659], ["O", 0.5344, 0.014, 0.6131], ["O", 0.3088, 0.1749, 0.6138], ["O", 0.7836, 0.4084, 0.7019], ["O", 0.9417, 0.5102, 0.7552], ["O", 0.7424, 0.7237, 0.8647], ["Ge", 0.2948, 0.3264, 0.8881], ["O", 0.994, 0.5038, 0.9669], ["Ge", 0.6221, 0.0547, 0.7409], ["O", 0.8085, 0.2637, 0.6554], ["O", 0.5328, 0.3843, 0.6813], ["O", 0.0684, 0.8883, 0.6608], ["O", 0.1723, 0.323, 0.9657], ["Ge", 0.9738, 0.7355, 0.6379], ["Ge", 0.5973, 0.1933, 0.7927], ["O", 0.2703, 0.7857, 0.6649], ["Ge", 0.4155, 0.2028, 0.6728], ["O", 0.7413, 0.255, 0.9165], ["Ge", 0.3238, 0.628, 0.9292], ["O", 0.6226, 0.4569, 0.8295], ["O", 0.1342, 0.0223, 0.8258], ["Ge", 0.0005, 0.0606, 0.8122], ["O", 0.8303, 0.1838, 0.6118], ["Ge", 0.6367, 0.6262, 0.7388], ["O", 0.4712, 0.8811, 0.748], ["O", 0.2577, 0.6032, 0.851], ["O", 0.2301, 0.6698, 0.9039], ["Ge", 0.8634, 0.9748, 0.7501], ["O", 0.3539, 0.2313, 0.8635], ["O", 0.6749, 0.3353, 0.9668], ["Ge", 0.9094, 0.5035, 0.7914], ["Ge", 0.6537, 0.1784, 0.6302], ["Ge", 0.8442, 0.4294, 0.901], ["O", 0.9726, 0.9857, 0.7782], ["Ge", 0.4143, 0.8748, 0.7827], ["O", 0.3639, 0.4147, 0.8155], ["Ge", 0.6902, 0.1946, 0.9509], ["O", 0.6964, 0.8332, 0.966], ["O", 0.9915, 0.4713, 0.6127], ["O", 0.249, 0.4872, 0.7703], ["O", 0.9582, 0.0245, 0.7183], ["O", 0.6967, 0.6601, 0.6609], ["Ge", 0.6822, 0.5864, 0.802], ["O", 0.8343, 0.6815, 0.613], ["Ge", 0.4386, 0.3325, 0.8338], ["Ge", 0.1517, 0.1657, 0.6311], ["O", 0.4726, 0.5908, 0.725], ["O", 0.84, 0.6627, 0.9676], ["Ge", 0.6982, 0.8223, 0.8416], ["O", 0.5078, 0.7181, 0.9224], ["O", 0.3162, 0.6647, 0.6131], ["O", 0.9723, 0.4214, 0.8795], ["O", 0.6499, 0.8096, 0.615], ["O", 0.6088, 0.5147, 0.7686], ["Ge", 0.7203, 0.5312, 0.6813], ["O", 0.239, 0.4484, 0.9144], ["O", 0.7209, 0.6514, 0.9203], ["O", 0.5318, 0.1502, 0.6582], ["O", 0.0543, 0.2402, 0.8091], ["O", 0.6471, 0.0845, 0.7046], ["O", 0.8661, 0.6385, 0.7999], ["O", 0.6511, 0.7286, 0.8095], ["O", 0.6636, 0.3261, 0.6122], ["Zr", 0.0769, 0.1992, 0.6963], ["O", 0.097, 0.7643, 0.7121], ["Ge", 0.3805, 0.7819, 0.8417], ["O", 0.2482, 0.2065, 0.6645], ["Ge", 0.5701, 0.655, 0.6373], ["O", 0.4362, 0.6454, 0.6603], ["O", 0.014, 0.1889, 0.6533], ["Ge", 0.658, 0.5742, 0.8872], ["O", 0.5109, 0.5246, 0.9652], ["O", 0.1406, 0.8077, 0.9642], ["O", 0.9563, 0.298, 0.7049], ["O", 0.761, 0.3325, 0.8026], ["O", 0.8993, 0.5917, 0.6637], ["Ge", 0.1932, 0.8728, 0.6839], ["Ge", 0.2752, 0.9945, 0.8182], ["O", 0.1226, 0.7864, 0.6141], ["Zr", 0.01, 0.5532, 0.7167], ["O", 0.5788, 0.1816, 0.7557], ["Ge", 0.9836, 0.6501, 0.952], ["O", 0.0534, 0.5234, 0.8102], ["O", 0.7862, 0.0867, 0.7555], ["O", 0.4373, 0.1808, 0.8121], ["O", 0.4981, 0.505, 0.6141], ["O", 0.7133, 0.804, 0.7504], ["O", 0.7159, 0.449, 0.8816], ["O", 0.3112, 0.6568, 0.9649], ["O", 0.3737, 0.7305, 0.8052], ["Ge", 0.1611, 0.5002, 0.883], ["O", 0.3304, 0.1762, 0.9654], ["Ge", 0.784, 0.2516, 0.6924], ["Zr", 0.1955, 0.449, 0.8105], ["O", 0.0158, 0.0093, 0.6132], ["O", 0.2297, 0.3208, 0.7214], ["O", 0.0281, 0.0234, 0.9643]]}, "definitions": "The barrier for holes is the channel's valence edge less the insulator's, and that for electrons is the insulator's conduction edge less the channel's. By our own rule, the glass's valence edge passes over one filled level for every 20 anions, which in oxides usually puts it 0.2 to 0.7 eV under the highest, and with nitrogen can put it further. Its conduction edge passes over up to as many empty levels that are spread over fewer than ten atoms.", "run_times": ["r²SCAN and HSE06 on the channel's crystal (8 atoms): 8 s on 16 vCPUs (Intel Xeon).", "melt, quench and vibrations of the glass with PET-MAD, 6 runs (114 atoms): 2,086 to 2,244 s each on 4 vCPUs (AMD EPYC).", "r²SCAN relaxation of the glass in the DFT code, 6 runs (114 atoms): 181 to 609 s each on 16 vCPUs (AMD EPYC, Intel Xeon).", "levels of the glass in the DFT code, once with HSE06 and twice with dielectric-dependent PBE0, 6 runs (114 atoms): 412 to 1,887 s each on 16 vCPUs (AMD EPYC, Intel Xeon).", "melt and quench of the insulator on the channel with PET-MAD, 10 runs (285 atoms): 617 to 4,055 s each on 16 vCPUs (AMD EPYC, Intel Xeon).", "r²SCAN relaxation of the stack in the DFT code, 10 runs (381 atoms): 232 to 608 s each on 16 vCPUs (Intel Xeon)."]}